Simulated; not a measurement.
{"formula": "CaCr3(P2O7)2", "space_group": "P2_1/c", "property": "relaxed structure and formation energy", "method": {"name": "r²SCAN+U (U = 1 eV on Cr)", "program": "dft", "known_error": "On oxides and halides with a U in our tests, it missed measured formation enthalpies by 0.03 eV per atom and volumes by 1% on average. Its competing phases and elements may have used any of our builds. Put on one zero, their energies agreed within 0.13 meV per atom in nine of ten, but about one magnetic run in fifty ended in another state."}, "notes": ["A learned potential took the relaxation's first steps, and DFT finished it. No distortion of lower symmetry was looked for, except any that an order of spins or orbitals brings, so the crystal may be unstable against one.", "The hull is built from a list of measured and predicted phases of these elements, in the same method. Most of those were relaxed by a learned potential and then loosely by DFT, which in a few left the potential's cell as it was.", "The energies of the metals with a U, and of O₂, F₂ and Cl₂, each have a shift that is fitted to measured formation enthalpies.", "A label such as Cr1 counts that element's sites, in the structure's order.", "The formation energy is relative to fcc Ca, Cr's fitted energy, black P (measured enthalpies usually start from red P or else from white P, which lies higher) and O₂'s fitted energy.", "Its gap is called direct or indirect in the zone of the magnetic cell, which is twice as large as the crystal's primitive cell and folds its bands.", "In our tests on oxides, the gap in r²SCAN with a U missed measured ones by 0.5 eV on average, and was about as often too wide as too narrow.", "r²SCAN+U can choose the wrong magnetic order, or give one to a crystal that really has none."], "caution": "Some of these results are doubtful; see the notes after them.", "values": {"formation_energy_eV_per_atom": -2.498, "energy_above_hull_meV_per_atom": 59, "band_gap_eV": 1.69, "gap_is_direct": true, "least_direct_gap_eV": 1.69, "density_g_per_cm3": 3.49, "volume_Å3_per_atom": 11.75, "magnetic_order": "antiferromagnetic", "kind_of_order_is_decided_in_this_method": true, "net_moment_μB_per_formula_unit": 0.0, "dimensions_of_bonding": 3, "is_polar": false, "nearest_neighbours_Å": {"P–O": 1.51, "Cr–O": 2.03, "Ca–O": 2.34}, "neighbours": {"Ca": "8 O (6 at 2.34 to 2.62 and 2 at 3.01 Å) [2 more O at 3.34 Å]", "Cr1 and Cr2": "6 O (4 at 2.03 to 2.10 and 2 at 2.36 to 2.44 Å) [CrO₆ octahedron, uneven bonds, angles 78 to 102°]", "P1 and P2": "4 O at 1.51 to 1.62 Å", "O1": "1 P at 1.51 Å, 1 Cr at 2.04 Å (P–O–Cr 134°) and 1 Ca at 3.01 Å", "O2 and O5": "1 P at 1.52 to 1.53 Å, 1 Cr at 2.08 to 2.10 Å (P–O–Cr 120 to 124°) and 1 Ca at 2.52 to 2.62 Å", "O3": "2 P at 1.60 and 1.62 Å (138° apart)", "O4": "1 P at 1.52 Å, 1 Ca at 2.34 Å and 2 Cr at 2.36 and 2.44 Å", "O6": "1 P at 1.51 Å and 2 Cr at 2.03 and 2.36 Å", "O7": "1 P at 1.54 Å and 2 Cr at 2.09 Å"}, "shortest_distances_of_other_pairs_Å": {"Cr–Cr": 3.11, "Ca–P": 3.22, "Ca–Cr": 3.7}, "lowest_mixture_of_other_formulas": [{"formula": "CrPO4", "space_group": "Imma", "share_of_atoms": 0.491, "formation_energy_eV_per_atom": -2.47, "structure_is_from": "the Materials Project"}, {"formula": "CaCr2O(PO4)2", "space_group": "Pnma", "share_of_atoms": 0.382, "formation_energy_eV_per_atom": -2.711, "structure_is_from": "the Materials Project"}, {"formula": "Ca2P2O7", "space_group": "P4_1", "share_of_atoms": 0.1, "formation_energy_eV_per_atom": -3.098}, {"formula": "P", "share_of_atoms": 0.027}], "energy_above_that_mixture_meV_per_atom": 59}, "structure": {"cell": {"a": 7.407, "b": 7.716, "c": 9.605, "beta": 109.6}, "sites": [["Ca", "2a", 0, 0, 0], ["Cr", "2b", 0.5, 0, 0], ["Cr", "4e", 0.3167, 0.1349, 0.483], ["P", "4e", 0.0885, 0.0545, 0.697], ["P", "4e", 0.3829, 0.7116, 0.1945], ["O", "4e", 0.12, 0.5146, 0.8315], ["O", "4e", 0.1307, 0.1913, 0.5975], ["O", "4e", 0.1766, 0.6263, 0.1639], ["O", "4e", 0.1875, 0.0932, 0.8608], ["O", "4e", 0.3363, 0.6143, 0.616], ["O", "4e", 0.494, 0.5957, 0.1256], ["O", "4e", 0.4727, 0.7169, 0.3638]], "relaxed_in": "r²SCAN+U (U = 1 eV on Cr)", "before_relaxation": {"source": "a calculated one from the Materials Project", "space_group": "P2_1/c", "cell": {"a": 7.55, "b": 7.995, "c": 9.562, "beta": 110.03}, "sites": [["Ca", "2a", 0, 0, 0], ["Cr", "2b", 0.5, 0, 0], ["Cr", "4e", 0.3101, 0.1298, 0.4766], ["P", "4e", 0.0954, 0.0565, 0.703], ["P", "4e", 0.383, 0.7052, 0.1934], ["O", "4e", 0.1069, 0.5132, 0.8116], ["O", "4e", 0.1234, 0.1834, 0.5922], ["O", "4e", 0.1824, 0.6204, 0.1735], ["O", "4e", 0.2026, 0.1046, 0.8669], ["O", "4e", 0.3301, 0.6266, 0.6128], ["O", "4e", 0.4853, 0.5897, 0.1192], ["O", "4e", 0.4856, 0.7123, 0.3641]]}}, "notes_on_the_results": {"notes": ["Through its 8 O, Ca shares edges with 4 Cr and 2 P, and corners with 2 Cr and 4 P. Through its 6 O, Cr1 shares edges with 2 Ca and 2 Cr, and corners with 6 P. Through its 6 O, Cr2 shares edges with 1 Ca and 2 Cr, and corners with 1 Ca and 6 P. Through its 4 O, P1 shares an edge with 1 Ca, and corners with 1 Ca, 4 Cr and 1 P (P–O–P 138°). Through its 4 O, P2 shares corners with 1 Ca, 5 Cr and 1 P (P–O–P 138°).", "No other structure of this formula was found to lie lower.", "Occupations of the d shells' natural orbitals, out of 1 for each spin, with U = 1 eV on Cr: Cr1, majority 0.99 × 2, 0.98, 0.97, 0.20 and minority 0.14, 0.08, 0.05, 0.04, 0.03; Cr2, majority 0.99 × 2, 0.98, 0.96, 0.20 and minority 0.15, 0.08, 0.05, 0.04, 0.03.", "The electrons with a U may settle in several states, and this is the lowest that a search found in this cell."]}, "run_times": {"relaxation_and_ground_state": ["The learned potential PET-OMat, first guess at the structure, which DFT may not use (44 atoms): 12 s on 4 vCPUs (Intel Xeon).", "r²SCAN+U single point, 3 runs (44 atoms, spin-polarised): from 38 s (3×3×3 k-mesh) to 2.0 min (80 k-points) on 4 vCPUs (Intel Xeon), summing to 3.7 min.", "r²SCAN+U single point, 26 runs (spin-polarised): from 15 s (44 atoms, 24 k-points, light settings) to 2.7 min (88 atoms, 40 k-points) on 16 vCPUs (AMD EPYC), summing to 14 min.", "r²SCAN+U search for the lowest filling of the orbitals (44 atoms, 6 k-points, spin-polarised, light settings): 96 s on 4 vCPUs (AMD EPYC 9R45).", "r²SCAN+U search for the lowest filling of the orbitals (88 atoms, 3 k-points, spin-polarised, light settings): 43 s on 16 vCPUs (AMD EPYC).", "r²SCAN+U relaxation, 3 runs (spin-polarised): from 37 s (44 atoms, 3×3×3 k-mesh, 8 steps) to 2.0 min (88 atoms, 12 k-points, 7 steps) on 16 vCPUs, summing to 3.6 min.", "r²SCAN+U single point with band energies, 2 runs (88 atoms, 40 k-points, spin-polarised): 4.8 min (bands at 48 k-points) and 6.2 min (bands at 53 k-points) on 16 vCPUs (AMD EPYC).", "Together these used 8.2 vCPU-hours."]}}